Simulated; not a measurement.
{"formula": "CdS6I2", "space_group": "C2/m", "property": "band gap", "method": {"name": "HSE06, without phonons or spin–orbit coupling, but for the values that name the coupling", "program": "dft", "known_error": "In our tests on 150 semiconductors to which it gave 1 to 4 eV, HSE06 missed the measured gap by 0.3 eV on average, and was up to about 1 eV too narrow in ionic ones."}, "notes": ["HSE06's band edges were sought on its k-mesh, at points where the ground state's bands lie at or near their edges, and where its own levels pointed to a narrower gap. So a place that symmetry doesn't fix is usually taken from those bands, and is only rough.", "The change that spin–orbit coupling makes to the gap is from HSE06 made self-consistent with it.", "Coordinates of k are in the reciprocal axes of the conventional cell."], "structure": {"cell": {"a": 8.888, "b": 13.401, "c": 4.209, "beta": 92.87}, "sites": [["Cd", "2a", 0, 0, 0], ["S", "4i", 0.3068, 0, 0.1443], ["S", "8j", 0.1105, 0.3764, 0.091], ["I", "4h", 0, 0.1533, 0.5]], "relaxed_in": "r²SCAN+rVV10", "starting_structure": "a calculated one from the Open Quantum Materials Database"}, "values": {"band_gap_eV": 2.76, "gap_type": "indirect", "valence_top_at": "near k = (0.04, 0.58, −0.5)", "conduction_bottom_at": "near k = (0.32, 0, −0.47)", "least_direct_gap_eV": 2.8, "least_direct_gap_at": "near k = (0.32, 0, −0.47)", "band_gap_with_spin_orbit_eV": 2.72, "least_direct_gap_with_spin_orbit_eV": 2.78}, "ground_state": {"method": "r²SCAN+rVV10", "program": "dft", "energy_above_hull_meV_per_atom": 40, "band_gap_eV": 2.01, "band_gap_with_spin_orbit_eV": 2.0, "magnetic_order": "none"}, "notes_on_the_results": {"notes": ["The remaining notes are on the crystal's structure and ground state.", "The crystal's relaxation began in space group P-1 with 9 atoms in the primitive cell, and ended within 0.03 Å of the higher symmetry of space group C2/m."]}, "run_times": {"this_property": ["HSE06 single point with band energies, 2 runs (9 atoms): 15 s (16 k-points, bands at 2 k-points) and 22 s (48 k-points, bands at 7 k-points) on 16 vCPUs (Intel Xeon).", "HSE06+SOC single point with band energies (9 atoms, 16 k-points, bands at 2 k-points): 49 s on 16 vCPUs (Intel Xeon).", "Together these used 23 vCPU-minutes."]}}